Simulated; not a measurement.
{"formula": "ZnInRhO4", "space_group": "Imma", "property": "infrared spectrum", "method": {"name": "r²SCAN, from the harmonic vibrations at Γ and the Born charges", "program": "dft", "known_error": "In our tests of r²SCAN on 200 measured infrared and Raman lines of 41 crystals, half of the frequencies were within 1.6% and nine in ten within 7%, soft ones worst, but no intensity was compared with a measurement."}, "notes": ["By symmetry, the optical modes are 5Ag + 2B1g + 4B2g + 4B3g, seen in Raman spectra alone; 8B1u + 6B2u + 6B3u, seen in infrared spectra alone; and 4Au, seen in neither.", "Only a few kinds of bond are examined in naming a mode's motion, so it may also stretch others.", "The lines are at their harmonic, transverse frequencies. Stability away from Γ wasn't calculated. Intensities are areas, averaged over directions and for a mole of the formula as it's written. A relative one has the largest as 100, and is null where symmetry forbids the line. Brackets give the direction of the field that is absorbed. Only the main shares of the kinetic energy are given.", "The remaining notes are on the crystal's structure and ground state.", "The gap of an oxide of Zn, Cd, In or tetravalent Sn in r²SCAN is often half the real one."], "caution": "Some of these results are doubtful; see the notes after them.", "values": {"infrared_active_lines": 20, "strongest_line_cm-1": 448, "its_intensity_km_per_mol": 838, "total_intensity_km_per_mol": 3620, "highest_polar_longitudinal_frequency_cm-1": 640, "lines": [{"frequency_cm-1": 106, "symmetry": "B2u (∥ b)", "relative_intensity": 2, "raman_active": false, "kinetic_energy": "In 75%"}, {"frequency_cm-1": 112, "symmetry": "Au", "relative_intensity": null, "raman_active": false, "kinetic_energy": "In 83%"}, {"frequency_cm-1": 130, "symmetry": "B2u (∥ b)", "relative_intensity": 2, "raman_active": false, "kinetic_energy": "Zn 55%, In 38%"}, {"frequency_cm-1": 147, "symmetry": "B3u (∥ a)", "relative_intensity": 4, "raman_active": false, "kinetic_energy": "Rh 54%, In 32%"}, {"frequency_cm-1": 149, "symmetry": "B3g", "relative_intensity": null, "raman_active": true, "kinetic_energy": "Zn 98%"}, {"frequency_cm-1": 155, "symmetry": "B1u (∥ c)", "relative_intensity": 3, "raman_active": false, "kinetic_energy": "Zn 60%, In 24%"}, {"frequency_cm-1": 162, "symmetry": "B3u (∥ a)", "relative_intensity": 4, "raman_active": false, "kinetic_energy": "Rh 44%, Zn 39%, O 17%"}, {"frequency_cm-1": 167, "symmetry": "Ag", "relative_intensity": null, "raman_active": true, "kinetic_energy": "Zn 96%"}, {"frequency_cm-1": 186, "symmetry": "B2g", "relative_intensity": null, "raman_active": true, "kinetic_energy": "Zn 94%"}, {"frequency_cm-1": 194, "symmetry": "B1u (∥ c)", "relative_intensity": 7, "raman_active": false, "kinetic_energy": "In 65%, Rh 27%"}, {"frequency_cm-1": 220, "symmetry": "B2u (∥ b)", "relative_intensity": 25, "raman_active": false, "kinetic_energy": "In 37%, Rh 29%, Zn 22%"}, {"frequency_cm-1": 229, "symmetry": "Au", "relative_intensity": null, "raman_active": false, "kinetic_energy": "Rh 79%"}, {"frequency_cm-1": 265, "symmetry": "B3u (∥ a)", "relative_intensity": 0, "raman_active": false, "kinetic_energy": "Zn 39%, In 29%, Rh 22%"}, {"frequency_cm-1": 273, "symmetry": "B1u (∥ c)", "relative_intensity": 17, "raman_active": false, "kinetic_energy": "In 50%, Rh 24%, Zn 19%"}, {"frequency_cm-1": 321, "symmetry": "B1u (∥ c)", "relative_intensity": 4, "raman_active": false, "kinetic_energy": "Rh 69%, In 19%"}, {"frequency_cm-1": 349, "symmetry": "B1g", "relative_intensity": null, "raman_active": true, "kinetic_energy": "O 100%"}, {"frequency_cm-1": 370, "symmetry": "B3g", "relative_intensity": null, "raman_active": true, "kinetic_energy": "O 100%"}, {"frequency_cm-1": 393, "symmetry": "Ag", "relative_intensity": null, "raman_active": true, "kinetic_energy": "O 99%"}, {"frequency_cm-1": 424, "symmetry": "Au", "relative_intensity": null, "raman_active": false, "kinetic_energy": "O 89%", "motion": "stretches Rh–O"}, {"frequency_cm-1": 432, "symmetry": "B2g", "relative_intensity": null, "raman_active": true, "kinetic_energy": "O 98%"}, {"frequency_cm-1": 439, "symmetry": "B2u (∥ b)", "relative_intensity": 5, "raman_active": false, "kinetic_energy": "O 91%"}, {"frequency_cm-1": 443, "symmetry": "B3u (∥ a)", "relative_intensity": 11, "raman_active": false, "kinetic_energy": "O 77%, Rh 21%", "motion": "stretches Rh–O"}, {"frequency_cm-1": 448, "symmetry": "B2u (∥ b)", "relative_intensity": 100, "raman_active": false, "kinetic_energy": "O 76%, Rh 20%", "motion": "stretches Rh–O"}, {"frequency_cm-1": 454, "symmetry": "B3g", "relative_intensity": null, "raman_active": true, "kinetic_energy": "O 98%", "motion": "stretches Rh–O and Zn–O"}, {"frequency_cm-1": 460, "symmetry": "B1g", "relative_intensity": null, "raman_active": true, "kinetic_energy": "O 100%", "motion": "stretches Rh–O"}, {"frequency_cm-1": 464, "symmetry": "B1u (∥ c)", "relative_intensity": 1, "raman_active": false, "kinetic_energy": "O 96%", "motion": "stretches Rh–O"}, {"frequency_cm-1": 471, "symmetry": "B1u (∥ c)", "relative_intensity": 60, "raman_active": false, "kinetic_energy": "O 73%, Rh 27%", "motion": "stretches Rh–O"}, {"frequency_cm-1": 483, "symmetry": "B3u (∥ a)", "relative_intensity": 85, "raman_active": false, "kinetic_energy": "O 76%, Rh 24%", "motion": "stretches Rh–O"}, {"frequency_cm-1": 484, "symmetry": "Ag", "relative_intensity": null, "raman_active": true, "kinetic_energy": "O 98%", "motion": "stretches Rh–O"}, {"frequency_cm-1": 490, "symmetry": "B2g", "relative_intensity": null, "raman_active": true, "kinetic_energy": "O 97%", "motion": "stretches Rh–O"}, {"frequency_cm-1": 502, "symmetry": "Au", "relative_intensity": null, "raman_active": false, "kinetic_energy": "O 94%"}, {"frequency_cm-1": 525, "symmetry": "B2u (∥ b)", "relative_intensity": 12, "raman_active": false, "kinetic_energy": "O 90%", "motion": "stretches Zn–O"}, {"frequency_cm-1": 532, "symmetry": "B1u (∥ c)", "relative_intensity": 40, "raman_active": false, "kinetic_energy": "O 87%", "motion": "stretches Zn–O"}, {"frequency_cm-1": 533, "symmetry": "Ag", "relative_intensity": null, "raman_active": true, "kinetic_energy": "O 100%", "motion": "stretches Rh–O"}, {"frequency_cm-1": 535, "symmetry": "B3g", "relative_intensity": null, "raman_active": true, "kinetic_energy": "O 100%"}, {"frequency_cm-1": 542, "symmetry": "B2g", "relative_intensity": null, "raman_active": true, "kinetic_energy": "O 98%", "motion": "stretches Rh–O and Zn–O"}, {"frequency_cm-1": 552, "symmetry": "B3u (∥ a)", "relative_intensity": 45, "raman_active": false, "kinetic_energy": "O 87%", "motion": "stretches Zn–O"}, {"frequency_cm-1": 621, "symmetry": "B1u (∥ c)", "relative_intensity": 7, "raman_active": false, "kinetic_energy": "O 94%", "motion": "stretches Zn–O"}, {"frequency_cm-1": 622, "symmetry": "Ag", "relative_intensity": null, "raman_active": true, "kinetic_energy": "O 99%", "motion": "stretches Zn–O"}]}, "structure": {"cell": {"a": 6.138, "b": 6.215, "c": 8.686}, "sites": [["Zn", "4e", 0, 0.25, 0.6192], ["In", "4a", 0, 0, 0], ["Rh", "4c", 0.25, 0.25, 0.25], ["O", "8h", 0, 0.0243, 0.2501], ["O", "8i", 0.2402, 0.25, 0.0122]], "relaxed_in": "r²SCAN", "starting_structure": "a calculated one from the Alexandria database"}, "ground_state": {"method": "r²SCAN", "program": "dft", "energy_above_hull_meV_per_atom": 30, "magnetic_order": "none"}, "notes_on_the_results": {"notes": ["The second strongest line, at 483 cm⁻¹, is 85% as strong as the strongest, so a small error could make them change places.", "The Born charges, as means over directions and each element's atoms, are 2.41 for Zn, 3.17 for In, 2.28 for Rh and −1.97 for O. A line's dipole needn't follow from the mean Born charges, since their principal values run from 2.20 to 4.33 for In, from 1.81 to 3.08 for Rh and from −2.40 to −1.39 for O."]}, "run_times": {"this_property": ["r²SCAN DFPT Γ-point phonons, permittivity and Born charges with their ground state (14 atoms, 5×5×5 k-mesh, further k-points of its own for the field's response): 81 s on 16 vCPUs (Intel Xeon)."]}}